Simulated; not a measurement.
{"formula": "Bi10Mo3O24", "space_group": "C2", "property": "point defect", "of": {"defect": "Nb on Mo's site", "site": ["Mo", "4c", 0.1265, 0.9575, 0.9251]}, "method": {"name": "DD-RSH-CAM supercell at one k-point, with the atoms held where r²SCAN left them after a search in PBEsol, and corrected for its size", "program": "VASP 6.6.1, with our DFT code for the band gap and the permittivities, and pydefect 0.10.1 for the correction", "known_error": "Four deep acceptors' levels were 0.4 to 1.2 eV deeper than measured."}, "notes": ["Charges from +1 to −1 were calculated, in a supercell of 74 atoms whose images lie 10.4 Å apart. There, at one mean-value k-point, away from Γ, VASP relaxed eleven defect structures with PBEsol, and then, with r²SCAN, the best at each charge that the defect held. A relaxation stops, often at its first step in the second functional, once it is predicted to gain under 4 meV more in the first or 8 meV in the second, and that gain is counted. One that runs out of steps may have up to 50 meV left. The size correction (after Kumagai and Oba) uses a static permittivity of 24 to 39 by axis. Of two sites it is on the one that is lowest at a charge of −1, by 0.32 eV in PBEsol. Its other charges were started only there, and on another site its levels may differ.", "Where Nb has a partly filled d or f shell, its levels are less sure, since its structures and spins come from semilocal functionals, and a hybrid too can misplace such a shell.", "This Nb has no valence electron left to give once the defect's charge is −1, so at +1 the further holes are on the host's atoms. Only the nearest neighbours are listed, so longer bonds may be left out.", "The remaining notes are on the crystal's structure and ground state.", "With spin–orbit coupling a gap in r²SCAN is usually too narrow, so it needn't be nearer the real one than the gap without."], "caution": "Some of these results are doubtful; see the notes after them.", "values": {"host_band_gap_eV": 4.58, "stable_charges": [1, -1], "transition_levels": [{"charges": "+1/-1", "above_valence_band_eV": 1.39, "below_conduction_band_eV": 3.19}]}, "structure": {"cell": {"a": 23.734, "b": 5.658, "c": 8.729, "beta": 95.89}, "sites": [["Bi", "4c", 0.0367, 0.0003, 0.324], ["Bi", "4c", 0.0759, 0.5, 0.5907], ["Bi", "4c", 0.1483, 0.4789, 0.2475], ["Bi", "4c", 0.1929, 0.9182, 0.5458], ["Bi", "4c", 0.2397, 0.4764, 0.8126], ["Mo", "2a", 0, 0.5169, 0], ["Mo", "4c", 0.1265, 0.9575, 0.9251], ["O", "2b", 0, 0.2047, 0.5], ["O", "2b", 0, 0.7186, 0.5], ["O", "4c", 0.0102, 0.3472, 0.8353], ["O", "4c", 0.06, 0.6987, 0.0512], ["O", "4c", 0.0757, 0.892, 0.7666], ["O", "4c", 0.1029, 0.2669, 0.405], ["O", "4c", 0.1086, 0.1364, 0.0813], ["O", "4c", 0.1084, 0.7557, 0.4247], ["O", "4c", 0.171, 0.7153, 0.9892], ["O", "4c", 0.1757, 0.1386, 0.8372], ["O", "4c", 0.1757, 0.5725, 0.6438], ["O", "4c", 0.222, 0.7493, 0.3478], ["O", "4c", 0.2231, 0.2642, 0.313]], "relaxed_in": "r²SCAN", "starting_structure": "a calculated one from the Materials Project"}, "ground_state": {"method": "r²SCAN", "program": "our DFT code", "energy_above_hull_meV_per_atom": 0, "magnetic_order": "none"}, "notes_on_the_results": {"notes": ["VASP then ran DD-RSH-CAM on four of the defect's structures and on the perfect cell, with the atoms held. Those are the states that were stable in r²SCAN or might become so, with any other spin that lay lowest in PBEsol but that neither of the two could hold, and the hybrid hasn't tested any other charge. The valence-band top is the perfect cell's highest level, moved by r²SCAN's step from its k-point to the true top, and the gap of 4.6 eV is DD-RSH-CAM's by our DFT code. These values leave out spin–orbit coupling, which narrows the ground state's gap by 0.12 eV. DD-RSH-CAM's share of exact exchange falls from 100% at short range to 20% at long range, which is the inverse of the crystal's electronic permittivity, and is half way between at 0.4 Å. Where a band edge is made of d levels whose shell isn't full, DD-RSH-CAM's gap can be far too wide: by 1 to 3 eV in the monoxides from MnO to NiO (Liu et al., 2020, J. Phys.: Condens. Matter 32, 015502). In our tests it is 0.7 eV too wide in TiO₂, whose shell is empty, and in LiCoO₂, whose cobalt has no moment, it is 6.5 eV where HSE06 gives 4.2.", "As the Fermi level rises through the gap, the defect's charge goes from +1 to −1. (+1/−1) lies 1.39 eV above the valence-band top and 3.19 eV below the conduction-band bottom. It takes more than one electron at once (negative U), and there the charge 0 lies 0.47 eV higher.", "Counting from the valence-band top, the study from r²SCAN's energies, in HSE06's gap of 3.8 eV, has (+1/0) unsettled at 0.45 eV; (0/−1) at 0.70 eV. That puts (0/−1) 3.12 eV below HSE06's conduction-band bottom. That study's energy at a charge of 0 isn't plain r²SCAN's, whose self-interaction tends to spread a carrier. The trapped hole's energy is taken from its orbital, as calculated in the same structure without that carrier.", "At a charge of −1, it has 4 O at 1.89 Å, where Mo had 4 O at 1.78 Å. At a charge of +1, it has 5 O at 1.82 to 2.06 Å, where Mo had 4 O at 1.78 Å, and lies 0.3 Å off the site, and one O atom has moved 1.5 Å off its site, and two O have formed a bond of 1.49 Å.", "At a charge of +1, DD-RSH-CAM leaves a force of 1.1 eV/Å, net of any in the perfect cell, on an atom, so that state might gain up to some tenths of an eV by relaxing. With self-interaction taken out, the study in r²SCAN traps a hole 0.70 eV from the valence-band top, at a charge of 0. Methods can differ by half an eV or more on such a carrier, even on one structure.", "The remaining notes are on the crystal's structure and ground state.", "The ground state's band edges weren't searched for again with spin–orbit coupling, so its gap with that may be too wide.", "Without spin–orbit coupling, a wide gap in r²SCAN of an oxide of Bi is typically within about 10% of the measured edge of absorption."]}, "run_times": {"this_property": ["Our DFT code, r²SCAN DFPT permittivity and Born charges with their ground state (37 atoms, 25 k-points, further k-points of its own for the field's response): 54 s on 16 vCPUs (AMD EPYC).", "Our DFT code, RPA@r²SCAN dielectric matrix at one q-point with its ground state (37 atoms, 3 k-points, 2,432 empty bands, 100 eV screening cutoff): 4.4 min on 16 vCPUs (AMD EPYC).", "Our DFT code, DD-RSH-CAM single point (37 atoms, 15 k-points): 4.5 min on 16 vCPUs (AMD EPYC).", "Our DFT code, DD-RSH-CAM's screened stand-in single point with band energies (37 atoms, 15 k-points, bands at 4 k-points): 7.6 min on 16 vCPUs (AMD EPYC).", "Our DFT code, r²SCAN single point (37 atoms, 25 k-points): 18 s on 16 vCPUs (AMD EPYC).", "Our DFT code, HSE06 single point with band energies (37 atoms, 15 k-points, bands at 4 k-points): 6.4 min on 16 vCPUs (AMD EPYC).", "Our DFT code, r²SCAN single point with band energies (37 atoms, 36 k-points, bands at 4 k-points): 24 s on 16 vCPUs (AMD EPYC).", "Our DFT code, r²SCAN DFPT Γ-point phonons, permittivity and Born charges with their ground state (37 atoms, 25 k-points, further k-points of its own for the field's response): 4.8 min on 16 vCPUs (AMD EPYC).", "Our DFT code, r²SCAN DFPT Γ-point phonons with their ground state (37 atoms, 80 k-points): 26 min on 16 vCPUs (AMD EPYC).", "pydefect, finite-size charge corrections, 20 runs: 2 to 5 s each on 4 vCPUs (AMD EPYC), summing to 51 s.", "Its runs, timed or not, include those on the perfect crystal, and the semilocal search for the defect's structures."]}}